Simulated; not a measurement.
{"formula": "ScAlO3", "space_group": "Pnma", "property": "the elastic constants, and the bulk, shear and Young's moduli", "method": {"name": "small strains, starting from the crystal as relaxed in PBEsol", "program": "our DFT code", "run_in": "PBEsol", "as_run": ["Our DFT code strained the relaxed crystal, in PBEsol."], "in_general": "The cell is strained slightly along each independent direction, its atoms are relaxed, and the elastic constants are read from the stresses, in the ground state's own method and magnetic order. The moduli are Hill's means for a dense polycrystal at 0 K. They say how a perfect crystal gives at first, and nothing of when it yields or breaks. Our DFT code, VASP or ABINIT gives the forces and stresses, and our own scripts fit the constants to them. Outside our DFT code they also relax the atoms, and they correct VASP's stress for its cutoff."}, "notes": ["Our DFT code strained the relaxed crystal, in PBEsol."], "structure": {"cell": {"a": 5.22, "b": 7.209, "c": 4.918}, "sites": [["Sc", "4c", 0.0703, 0.25, 0.4775], ["Al", "4a", 0, 0, 0], ["O", "4c", 0.4542, 0.25, 0.623], ["O", "8d", 0.1943, 0.5628, 0.6908]], "relaxed_in": "PBEsol", "starting_structure": "a measured one from the Crystallography Open Database"}, "values": {"bulk_modulus_in_GPa": 219, "shear_modulus_in_GPa": 123, "Young's_modulus_in_GPa": 312}, "notes_on_the_results": {"notes": ["Elastic constants in GPa (atoms relaxed under strains of about 1%, x along a and y in the plane of a and b): C₁₁ = 444, C₁₂ = 154, C₁₃ = 139, C₂₂ = 306, C₂₃ = 134, C₃₃ = 390, C₄₄ = 117, C₅₅ = 115, C₆₆ = 157.", "A polycrystal, by Hill's mean: bulk modulus 219 GPa, shear modulus 123 GPa, Young's modulus 312 GPa, Poisson's ratio 0.26."]}, "run_times": {"this_calculation": ["Our DFT code, PBEsol relaxation in a fixed cell for the elastic constants, 6 runs (20 atoms, 96 k-points): from 8 s to 16 s (both of those: 5 steps) on 16 vCPUs, summing to 75 s.", "Our DFT code, PBEsol relaxation in a fixed cell for the elastic constants (20 atoms, 96 k-points, 1 step): 5 s on 4 vCPUs (AMD EPYC).", "Together these used 20 vCPU-minutes."]}}